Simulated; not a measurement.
{"formula": "SrLaAuTeSe2", "space_group": "Cmcm", "property": "band gap under pressure", "method": {"name": "r²SCAN+rVV10, from cells of slightly less and more volume with the shape and atoms relaxed, at 0 K", "program": "dft", "known_error": "In our tests of r²SCAN on nine mostly stiff crystals without moments, the gap's dE/d ln V was on average 1.0 eV from the measured one and its dE/dP 7 meV per GPa, though a soft crystal's error per GPa can be many times that."}, "notes": ["The slopes leave out spin–orbit coupling, which can change them.", "The remaining notes are on the crystal's structure and ground state.", "The gap in r²SCAN+rVV10 is typically 20 to 30% too narrow, by our tests."], "caution": "Some of these results are doubtful; see the notes after them.", "values": {"gap_slope_with_pressure_meV_per_GPa": 21.3, "gap_slope_with_log_volume_eV": -0.84, "least_direct_gap_slope_with_log_volume_eV": -0.88, "hydrostatic_bulk_modulus_GPa": 39.7}, "structure": {"cell": {"a": 4.269, "b": 14.288, "c": 11.54}, "sites": [["Sr", "4c", 0, 0.2205, 0.25], ["La", "4a", 0, 0, 0], ["Au", "4c", 0, 0.5254, 0.25], ["Te", "4c", 0, 0.8995, 0.25], ["Se", "8f", 0, 0.361, 0.5709]], "relaxed_in": "r²SCAN+rVV10", "starting_structure": "a calculated one from the Open Quantum Materials Database"}, "ground_state": {"method": "r²SCAN+rVV10", "program": "dft", "energy_above_hull_meV_per_atom": 104, "band_gap_eV": 1.39, "band_gap_with_spin_orbit_eV": 1.34, "magnetic_order": "none"}, "notes_on_the_results": {"notes": ["With 2% less and more volume (steps of 0.02 in ln V), and the shape and atoms relaxed, the pressure changes by +0.84 and −0.75 GPa, which is a bulk modulus of 39.7 GPa. Each 1% of volume changes a by 0.21%, b by 0.44% and c by 0.35%.", "The r²SCAN+rVV10 gap changes by +16 meV when squeezed and by −18 meV when stretched, so dE/d ln V is −0.84 eV and dE/dP is 21.3 meV per GPa.", "The least direct gap changes by +16 meV when squeezed and by −19 meV when stretched, so its dE/d ln V is −0.88 eV and its dE/dP is 22.1 meV per GPa.", "In this method a strain lowers the structure's energy, so it is mechanically unstable, and these results are for it with its symmetry kept.", "A slope of under 1 eV in the volume is within the method's error, so even its sign is unsure."]}, "run_times": {"this_property": ["r²SCAN+rVV10 relaxation in a fixed cell, 6 runs (12 atoms, 108 k-points): from 15 s (3 steps) to 29 s (5 steps) on 16 vCPUs (Intel Xeon), summing to 2.2 min.", "r²SCAN+rVV10 single point with band energies, 3 runs (12 atoms, 24 k-points, bands at 56 k-points): 12 to 20 s each on 16 vCPUs, summing to 46 s.", "Together these used 47 vCPU-minutes."]}}